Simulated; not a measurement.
{"formula": "Fe", "space_group": "R-3m", "property": "orbital make-up of the electronic states", "method": {"name": "r²SCAN, with Löwdin's projections of the states", "program": "our DFT code", "known_error": "In our tests on 61 crystals, our DFT code and VASP agreed within 0.05 eV on a centre and 1 point on a share nine times in ten, but another choice of orbitals often changes a share by 10 to 60% of itself, and typically moves a centre by 0.1 eV, or by 0.3 for an early metal's d and 0.7 for a metal's p."}, "notes": ["Our DFT code projects the states on free atoms' orbitals, made orthogonal by Löwdin's method, and our own script averages over energy, so counts and shares are approximate.", "A shell's centre is the mean energy of the middle 80% of its filled states, over all its element's atoms, and its marks are the means around their 10% and 90% points. Its count includes its share of the bonds, so a formally empty shell has one too.", "Energies are from the Fermi level, and states are counted down to −12 eV. A shell may have gaps between its marks, so its centre is a mean and needn't be a level. Weight in a distant band can pull a mark far out, and the centre too.", "Densities of states are of both spins, and are converged to about 5%, except beside narrow peaks and in dips. Those at the Fermi level are averaged over about 0.1 eV, so beside a steep edge they take in its tail.", "The rest of the states lies in shells that aren't named, such as most elements' outer s, or in no orbital, as between the atoms. Most metals' empty p shells aren't projected on, so their neighbours' counts and shares take in part of that weight.", "The remaining notes are on the crystal's structure and ground state.", "r²SCAN can give a metal moments that are too large, or that the real one lacks, and can choose the wrong order."], "caution": "The crystal's structure or ground state is in some doubt; see the notes after the results.", "values": {"filled_shells": {"Fe 3d": {"electrons_per_atom": 6.7, "centre_eV": -2.74, "lower_mark_eV": -4.8, "upper_mark_eV": -0.9}}, "states_at_the_fermi_level_per_eV_per_atom": 0.92, "mean_states_per_eV_per_atom_in_ranges_from_the_fermi_level": {"−1.5 to 0 eV": 1.0, "−0.3 to 0 eV": 1.03, "0 to 0.3 eV": 0.9, "0 to 1.5 eV": 0.85}, "shares_at_the_fermi_level_percent": {"Fe 3d": 84, "the rest": 16}, "states_at_the_fermi_level_per_eV_per_atom_of_its_element": {"Fe 3d": 0.77}}, "structure": {"cell": {"a": 2.544, "c": 19.52}, "sites": [["Fe", "3a", 0, 0, 0], ["Fe", "6c", 0, 0, 0.2222]], "relaxed_in": "r²SCAN", "starting_structure": "a calculated one from the Alexandria database"}, "ground_state": {"method": "r²SCAN", "program": "our DFT code", "energy_above_hull_meV_per_atom": 145, "magnetic_order": "ferromagnetic"}, "notes_on_the_results": {"notes": ["Within 1.5 eV of the Fermi level the density of states, per eV and atom and averaged over about 0.1 eV, is highest (2.36) at −1.45 eV. Within 1.5 eV of the Fermi level it is lowest (0.52) at −0.95 eV.", "The remaining notes are on the crystal's structure and ground state.", "Another structure of this formula, a measured one (COD 9006587) in space group Im-3m, lies 145 meV per atom below the crystal."]}, "run_times": {"this_property": ["Our DFT code, r²SCAN single point with density of states (3 atoms, 16×16×16 k-mesh, 30×30×30 k-mesh for the density of states, spin-polarised): 31 s on 16 vCPUs (AMD EPYC)."]}}